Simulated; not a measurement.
{"formula": "Cs3KCd2F9", "space_group": "P-3m1", "property": "band gap", "method": {"name": "HSE06, without phonons or spin–orbit coupling", "program": "dft", "known_error": "In our tests HSE06 and r²SCAN disagreed on which magnets are half-metals, as on Co₂MnSi and Co₂FeSi, and we have no test of one spin's gap against measurement."}, "notes": ["HSE06 exaggerates a metal's splitting of the spins, and can make a half-metal of one that really has no such gap, or no moments.", "The calculation keeps the crystal's symmetry, so it could miss a gap that needs orbitals or charges to order, or atoms to pair.", "The remaining notes are on the crystal's structure and ground state.", "Without a U, r²SCAN can turn an insulating oxide or halide with moments into a metal.", "r²SCAN can give a metal moments that are too large, or that the real one lacks, and can choose the wrong order."], "caution": "The crystal's structure or ground state is in some doubt; see the notes after the results.", "values": {"band_gap_eV": 0.0, "gap_of_one_spin_eV": 6.88, "sizes_of_the_largest_moments_within_atomic_spheres_μB": {"Cd": 0.11, "F": 0.11}}, "structure": {"cell": {"a": 6.453, "c": 7.984}, "sites": [["Cs", "1a", 0, 0, 0], ["Cs", "2d", "1/3", "2/3", 0.3462], ["K", "1b", 0, 0, 0.5], ["Cd", "2d", "1/3", "2/3", 0.8486], ["F", "3e", 0.5, 0, 0], ["F", "6i", 0.1777, 0.8223, 0.6926]], "relaxed_in": "r²SCAN", "starting_structure": "a calculated one from the Alexandria database"}, "ground_state": {"method": "r²SCAN", "program": "dft", "energy_above_hull_meV_per_atom": 2, "band_gap_eV": 0.0, "magnetic_order": "ferromagnetic", "kind_of_order_is_decided_in_this_method": false}, "notes_on_the_results": {"notes": ["It is a half-metal in HSE06: the majority spin has a gap of 6.88 eV, with the Fermi level about 0.8 eV above the gap's lower edge.", "In r²SCAN it is a half-metal too.", "The remaining notes are on the crystal's structure and ground state.", "The magnetic order is undecided, since a rougher run with opposed spins, which are slight within the atomic spheres, ended near or below parallel spins and wasn't followed up.", "The ground state's Fermi level lies about 0.2 eV below a gap of about 5.1 eV, with 1 hole between them for every 15 atoms."]}, "run_times": {"this_property": ["HSE06 single point with band energies (15 atoms, 72 k-points, bands at 1 k-point, spin-polarised): 43 s on 16 vCPUs (AMD EPYC)."]}}